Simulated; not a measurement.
{"formula": "Rb2KBi", "space_group": "P6_3/mmc", "property": "band gap", "method": {"name": "HSE06, without phonons or spin–orbit coupling, but for the values that name the coupling", "program": "dft", "known_error": "In our tests on 27 semiconductors to which it gave under 1 eV, HSE06 missed the measured gap by 0.2 eV on average."}, "notes": ["The change that spin–orbit coupling makes to the gap is from HSE06 made self-consistent with it.", "In our tests on 16 gaps under 4 eV, HSE06 with the coupling was 0.2 eV narrower than measured on average, and it can be 1 eV narrower in an ionic crystal."], "caution": "Some of these results are doubtful; see the notes after them.", "structure": {"cell": {"a": 6.223, "c": 11.413}, "sites": [["Rb", "4f", "1/3", "2/3", 0.5839], ["K", "2b", 0, 0, 0.25], ["Bi", "2c", "1/3", "2/3", 0.25]], "relaxed_in": "r²SCAN+rVV10", "starting_structure": "a calculated one, made by putting other elements into a structure from the Materials Project or the Crystallography Open Database and relaxing it with the learned potential PET-OMat"}, "values": {"band_gap_eV": 0.41, "gap_type": "indirect", "valence_top_at": "M", "conduction_bottom_at": "Γ", "least_direct_gap_eV": 0.46, "least_direct_gap_at": "Γ", "band_gap_with_spin_orbit_eV": 0.0}, "ground_state": {"method": "r²SCAN+rVV10", "program": "dft", "energy_above_hull_meV_per_atom": 1, "band_gap_eV": 0.28, "band_gap_with_spin_orbit_eV": 0.0, "magnetic_order": "none"}, "notes_on_the_results": {"notes": ["With the coupling, any gap is under 0.05 eV.", "The remaining notes are on the crystal's structure and ground state.", "Spin–orbit coupling takes the ground state's density of states at the Fermi level from 0.00 to 0.23 per eV per atom."]}, "run_times": {"this_property": ["HSE06 single point with band energies, 6 runs (8 atoms): from 13 s (18 k-points, bands at 3 k-points) to 42 s (32 k-points, bands at 3 k-points) on 16 vCPUs, summing to 2.5 min.", "HSE06+SOC single point (8 atoms, 32 k-points): 56 s on 16 vCPUs (AMD EPYC).", "Together these used 54 vCPU-minutes."]}}